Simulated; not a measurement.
{"property": "binding of a point defect to a dislocation", "host": "GaAs", "host_structure": "zinc-blende", "dislocation": "90° Shockley partial", "burgers_vector": "1/6⟨112⟩, 2.31 Å long", "line": "⟨110⟩", "glide_plane": "{111}", "core": "Ga core", "form": "glide set, with the double-period reconstruction", "defect": "Si in place of Ga", "series": ["Substitutes for Ga, and its vacancy, at the 90° Shockley partial (Ga core; double period) in GaAs, by defect", "Si in place of Ga at the dislocations of GaAs, by dislocation"], "definition": "The defect's energy in the perfect crystal less that at its best place found at the core, each over the same cell without it, so that a positive value means attraction. The defect is defined by the atoms added and removed, and may take any shape. The main value has the Fermi level at the middle of each method's own gap, and on each side the charge that HSE06 makes stable there, among those found. The cores' own bands keep their filling.", "cell": "A periodic cell of 576 atoms, 16.0 Å long along the line, has two straight dislocations of opposite sign, joined by a ribbon of intrinsic stacking fault. Each lies 20 Å from the nearest other, and the cell was strained to cancel its mean stress, except along the line. The two cores are chemically unlike, and can carry opposite charges, which shifts each one's electrostatic potential. One dislocation takes the defect.", "method": "Plane-wave PAW DFT in our DFT code, at 0 K, with no vibrations or spin–orbit coupling. Every run has a cutoff of 330 eV (the middle of its fade, and below the program's default for many elements), with our DFT code's larger frozen core for As, and Gaussian smearing of 0.01 eV. r²SCAN relaxed the structures, at its own lattice. The values in HSE06 and a dielectric-dependent r²SCAN hybrid (8.6% exact exchange, which is 1/ε∞ in r²SCAN) are single points on those. Each supercell's energy follows our DFT code's search for lower electronic states, magnetic ones included. The reference is a perfect supercell of 576 atoms with the same length along the line. Forces are under 0.02 eV/Å, at the k-point (¼, ¼, ¼). Charged cells have Kumagai and Oba's correction, with r²SCAN's static permittivity (a mean of 13.7), and the two cells are aligned by the potential at the atoms farthest from the cores. A charge counts only where our own test finds its carriers bound to the defect, and not spread through the cell or along a core. A carrier that only a hybrid's own relaxation would trap is missed.", "search": "At the core the learned potential PET-MAD made 64 relaxations, from unlike sites and from random leaps. At each charge of the main search another learned potential relaxed 44 starts. DFT relaxed 15 structures: the lowest of those and some sites picked for their strain or bonding, and at other charges its own lowest and some with a bond opened. The perfect crystal was searched likewise, with 6 in DFT.", "known_errors": "This kind of calculation missed its small check against measurements. In Si, r²SCAN binds neutral O 44% and neutral B 90% more strongly than measured, and neutral Au 53% more weakly, though measurements average over sites. A weaker check of sites, mostly against images of nitride alloys, passed with 9 of 10: in eight cases in GaN, AlN and diamond (four from one experiment) r²SCAN puts the solute on the observed side of the core, as its size alone would, and in GaN it picks the dislocation that gathers more Al, but not the one that gathers more Mg. Binding energies in other hosts, and the charge levels, are unchecked. In 15 repeats, a cell with 1.8 times the atoms changed r²SCAN's binding by 0.025 eV (3%) on average, and by up to 0.08 eV (20%) for a charged dopant in GaAs. In 5, a longer line changed it by 0.016 eV (1%) on average. In 29 random cases, two searches from different seeds, one twice as wide and neither with exchanges of atoms, gave main values within 0.05 eV in 25. For a vacancy and an interstitial in SiC they differed by 0.6 and 0.7 eV (19 and 66%). In 6 cases the energy at some charge differed by over 0.1 eV, so the other charges and the levels are less sure. On 67 bindings in 14 semiconductors, r²SCAN in VASP differed by 0.024 eV (2%) on average, and at most by 0.18 eV (43%), for Cu in InP. That leaves out five in which VASP ended in another spin state, and those in which it gave no value. In 58 tests of r²SCAN, PBEsol and RPBE on small cells, these settings gave forces within 0.5% of those at 600 eV with the default cores.", "doubts": ["A charged defect's binding here includes the electrostatic potential of a charged line, which depends on the distance to the other core, and in a real crystal on its screening."], "charge": {"at_the_core": 1, "in_the_perfect_crystal": 1}, "binding_energy_eV": {"r²SCAN": 0.69, "HSE06": 0.71, "dielectric-dependent r²SCAN hybrid": 0.72}, "agreement": "All find attraction. They span 0.03 eV, or 4% of their mean size.", "by_charge": {"+2": {"r²SCAN at the core": "3 As + 1 Ga at 2.37–2.48 Å, 1.0 μB, but not stable while the clean core is neutral, so the core itself may hold these carriers", "r²SCAN in the perfect crystal": "not calculated"}, "+1": {"r²SCAN at the core": "3 As + 1 Ga at 2.37–2.48 Å, 0.0 μB", "r²SCAN in the perfect crystal": "4 As at 2.40 Å, 0.0 μB", "binding_eV": {"r²SCAN": 0.69, "HSE06": 0.71}}, "0": {"r²SCAN at the core": "changes the other dislocation's bonds, probably by passing carriers to it", "r²SCAN in the perfect crystal": "leaves electrons in a band"}, "−1": {"r²SCAN at the core": "changes the other dislocation's bonds, probably by passing carriers to it", "r²SCAN in the perfect crystal": "3 As at 2.40 Å, 0.0 μB, and metastable, as freeing carriers to a band gains 1.30 eV"}}, "charge_levels": {"about": "Transitions between the charges that count, in eV above the perfect crystal's valence edge, so with no shallow, hydrogen-like ones. HSE06 has only the charges that r²SCAN makes stable in or near its gap, at the core or in the crystal. The core's are given only within the window in which the clean core stays neutral, as judged by the clean array's bands and by opening a bond to trap two carriers. Here it's narrowed by a deeper trap, which separate runs found by relaxing a guest's charged form without the guest.", "r²SCAN": {"crystal's_gap": 0.96, "in_the_perfect_crystal": "none found", "window": [0.25, 0.82], "at_the_core": "none found", "binding_eV_with_the_Fermi_level_at_the_window's_ends": [0.69, 0.69]}, "HSE06": {"crystal's_gap": 1.36, "in_the_perfect_crystal": "none found", "window": [0.48, 1.19], "at_the_core": "none found", "binding_eV_with_the_Fermi_level_at_the_window's_ends": [0.71, 0.71]}}, "by_place": {"about": "r²SCAN's binding at each unlike place that it relaxed, with the charge +1 there and in the perfect crystal.", "columns": ["x from the core's middle (Å)", "y", "the clean site's volume (% over the crystal's)", "nearest atoms", "binding (eV)"], "rows": [[-0.7, 0.6, -0.3, "3 As + 1 Ga at 2.37–2.48 Å", 0.69], [2.9, 0.6, 3.8, "3 As + 1 Ga at 2.37–2.52 Å", 0.66], [-3.0, 0.6, 2.7, "3 As + 1 Ga at 2.38–2.51 Å", 0.66], [2.2, 3.8, -5.1, "4 As at 2.35–2.39 Å", 0.56], [-0.2, -2.8, 6.9, "4 As at 2.41–2.49 Å", 0.03], [9.3, -9.4, 0.1, "4 As at 2.39–2.40 Å", 0.0, "between the dislocations"]]}, "structures_in_r²SCAN": {"about": "Of the main states. Atoms are given in Å from the guest, with z along the line, and at the core y normal to {111}. The crystal's nearest neighbours are 2.45 Å apart. A Löwdin charge depends on its basis, and suits only a comparison of the two places.", "clean_core": {"period_ang": 8.02, "in_8.02_ang_of_line": {"rings_of_3_4_5_or_7_atoms": {"5": 4, "7": 8}, "atoms_without_their_four_usual_neighbours": {"Ga bonded to 3 As and 1 Ga": 4}}, "shortest_and_longest_bonds_ang": {"Ga–As": [2.4, 2.6], "Ga–Ga": [2.47, 2.47]}, "least_and_greatest_bond_angle_deg": [92, 136]}, "at_the_core": {"ang_from_the_core's_middle": 1.0, "side": "the extra half-plane's (compressed)", "clean_site's_Voronoi_volume_percent_over_the_crystal's": -0.3, "clean_site's_neighbours": {"As": 3, "Ga": 1}, "electron's_potential_energy_at_the_clean_site_over_the_far_atoms'_eV": 0.71, "nearest_atoms": "3 As + 1 Ga at 2.37–2.48 Å", "ang_off_its_site": 0.06, "host_atoms_that_moved_over_0.3_bonds": 0, "Lowdin_charge_e": 0.27, "moment_added_to_the_cell_muB": 0.0, "charge_correction_eV": 0.05, "atoms": ["Si 0.00 0.00 0.00", "As 1.39 -0.97 -1.66", "As 0.60 2.26 0.51", "As -0.13 -1.01 2.21", "Ga -2.26 0.00 -1.04", "Ga -0.47 3.17 -1.48", "Ga -2.44 -0.22 2.70", "Ga 0.83 -3.40 -1.43", "As -3.57 -1.05 0.73", "As -2.74 2.37 -1.37", "Ga 3.73 -0.23 -1.29", "Ga -0.46 3.11 2.57", "Ga 1.35 -0.02 3.93", "As 0.65 2.32 -3.49", "Ga 1.31 0.00 -4.07", "Ga 2.94 3.05 0.61", "Ga 0.51 -3.44 2.51", "As -2.71 2.25 2.63"]}, "in_the_perfect_crystal": {"nearest_atoms": "4 As at 2.40 Å", "ang_off_its_site": 0.0, "host_atoms_that_moved_over_0.3_bonds": 0, "Lowdin_charge_e": 0.38, "moment_added_to_the_cell_muB": 0.0, "charge_correction_eV": 0.06, "atoms": ["Si 0.00 0.00 0.00", "As 0.00 2.40 0.00", "As -2.26 -0.80 0.00", "As 1.13 -0.80 -1.96", "As 1.13 -0.80 1.96", "Ga 3.49 0.02 -1.98", "Ga -1.17 3.26 -2.03", "Ga 3.49 0.02 1.98", "Ga -3.46 0.02 -2.03", "Ga 1.14 -3.29 -1.98", "Ga -1.17 3.26 2.03", "Ga 1.14 -3.29 1.98", "Ga 2.34 3.26 0.00", "Ga -3.46 0.02 2.03", "Ga -2.29 -3.29 0.00", "Ga -0.03 0.02 -4.01", "Ga -0.03 0.02 4.01"]}}, "run_times": ["r²SCAN relaxation of the host alone in the dipole's cell, with a search for lower electronic states, in our DFT code (576 atoms): 49 s on one H100.", "a search of a defect's sites and shapes, with the learned potential PET-MAD, 2 runs (576 atoms): 153 to 178 s each on 16 vCPUs (AMD EPYC, Intel Xeon).", "r²SCAN relaxation of the defect in the dipole's cell, with a search for lower electronic states, in our DFT code, 7 runs (576 atoms): 45 to 158 s each on one H200.", "r²SCAN relaxation of the defect in the dipole's cell, with a search for lower electronic states, in our DFT code, 8 runs (576 atoms): 45 to 146 s each on one H100.", "relaxations with a learned potential, and not DFT, 7 runs (576 atoms): 4 to 9 s each on one shared H100.", "HSE06 single point of the defect in the dipole's cell, with a search for lower electronic states, in our DFT code, 3 runs (576 atoms): 85 to 97 s each on one H200.", "HSE06 single point of the host alone in the dipole's cell, with a search for lower electronic states, in our DFT code (576 atoms): 87 s on one H200.", "r²SCAN relaxation of carriers that the clean core traps, in the dipole's cell, with a search for lower electronic states, in our DFT code, 2 runs (576 atoms): 49 to 93 s each on one H200.", "HSE06 single point of carriers that the clean core traps, in the dipole's cell, with a search for lower electronic states, in our DFT code (576 atoms): 87 s on one H200.", "dielectric-dependent r²SCAN hybrid single point of the defect in the dipole's cell, with a search for lower electronic states, in our DFT code (576 atoms): 114 s on one H200.", "dielectric-dependent r²SCAN hybrid single point of the host alone in the dipole's cell, with a search for lower electronic states, in our DFT code (576 atoms): 120 s on one H200.", "r²SCAN relaxation of the host alone in the perfect supercell, with a search for lower electronic states, in our DFT code (576 atoms): 41 s on one H100.", "r²SCAN relaxation of the defect in the perfect supercell, with a search for lower electronic states, in our DFT code, 6 runs (576 atoms): 44 to 122 s each on one H200.", "HSE06 single point of the defect in the perfect supercell, with a search for lower electronic states, in our DFT code (576 atoms): 89 s on one H200.", "HSE06 single point of the host alone in the perfect supercell, with a search for lower electronic states, in our DFT code (576 atoms): 87 s on one H200.", "dielectric-dependent r²SCAN hybrid single point of the defect in the perfect supercell, with a search for lower electronic states, in our DFT code (576 atoms): 124 s on one H200.", "dielectric-dependent r²SCAN hybrid single point of the host alone in the perfect supercell, with a search for lower electronic states, in our DFT code (576 atoms): 114 s on one H200."]}